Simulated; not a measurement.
{"fragment": "AlI3", "formula": "AlI3", "face": "Ni₂Al₃(10-11)", "about": "Part of a network of reactions for the thermal atomic layer deposition of Ni2Al3 on itself. The slab was cut from the crystal at rev-vdW-DF2's lattice (a = 4.023, c = 4.895 Å), and is 8.5 Å thick, with its lowest 56% of atoms held and Al outermost. In rev-vdW-DF2 it had the lowest surface energy of 27 endings of 9 low-index faces that aren't polar, each in its smallest cell, at chemical potentials midway between those of the film's equilibria with its two neighbouring solids. In rev-vdW-DF2's tests of this slab with Cl, CO and an adatom, a finer k-mesh than the energies' moved an energy of adsorption by up to 0.01 eV (0.9%), a wider cell (where the site was the same) by 0.01 eV (0.9%), and more held layers by 0.04 eV (2.9%), where the percentages are of those energies' mean size.", "method": "Plane-wave PAW DFT. rev-vdW-DF2 made the structures and vibrations, from starts that learned potentials proposed, and r²SCAN+rVV10, optB88-vdW and RPBE are single points on those structures. optB88-vdW is close kin to rev-vdW-DF2, so their agreement shows little, and RPBE has no dispersion, so it binds large fragments too weakly. A star marks what is adsorbed. Each fragment is alone in its cell on a clean face, where a film that grows is crowded and rough. Energies are electronic, with no zero-point energy unless they say so. The slab is Al60Ni30, with its lowest 50 atoms held, in a cell of 1.21 nm² by 27.5 Å, with a dipole correction. Its k-mesh is 2×2 shifted for structures and 3×3 for energies, which are extrapolated from a Gaussian smearing of 0.2 eV. Each energy had a search for lower electronic states. rev-vdW-DF2's also tested for a magnet, and the other methods have spin only where it found one. Free molecules and solids were relaxed in rev-vdW-DF2 too, in cells and meshes of their own, and each method has one cutoff for them and the slab. Atoms count as bonded within 1.22 times the sum of their covalent radii plus 0.1 Å, and hollows of different stacking aren't told apart. Wavenumbers are with the slab held still, so by the reduced mass the stretch of a bond to one of its atoms is too low, by up to about half where that atom is much the lighter.", "search": "The learned potential PET-MAD relaxed 112 starts, which were made by bringing the free molecule down onto the face, and as that could put its centre on the slab, 48 more that were docked. It then tried 64 changes to the lowest. Another learned potential relaxed 144 more starts. DFT relaxed 5 of the proposed structures.", "known_errors": ["Against 9 binding energies of H, O and small molecules on Ru, Rh and Ir, derived from measurements, the mean absolute error was 0.33 eV (29% of the mean size) in rev-vdW-DF2, 0.49 (43%) in r²SCAN+rVV10, 0.33 (29%) in optB88-vdW and 0.29 (25%) in RPBE. In rev-vdW-DF2, all of them were too strong. RPBE's error is mostly that of NH₃ and two alkanes, which it binds too weakly or not at all. In rev-vdW-DF2, 7 differences between them of over 0.2 eV (0.61 on average) were 25% off, and 100% had the right sign. So rev-vdW-DF2 missed our pass mark (0.2 eV and 25%, with differences under 50% off and 85% right in sign). Trends between faces are barely tested. No measured case had a halogen, a precursor or a large ligand, or was on Mo or a compound.", "In all 26 whole reactions that were checked against tabulated enthalpies (of metal halides, carbonyls and RuO₄), all four methods put the way from the gaseous precursor to the film too far uphill, by a mean 1.6 to 1.9 eV a molecule (47% to 57% of the mean size). Their spread doesn't show this error, and how it's shared among the steps is unknown.", "A random 75 early fragments were searched again, about three times as hard and from another seed. In rev-vdW-DF2 that found a state over 0.1 eV lower (3% of a mean formation energy) in 6 of them, by at most 0.8 eV. The larger ones among them had had about 50 to 65 starts on PET-MAD, where later ones have 112."], "first_starts_that_became_something_else_on_PET-MAD": {"AlI2* + I*": 16, "AlI* + 2 I*": 13}, "adsorption_energy_eV": {"reaction": "AlI3(g) → AlI3*", "rev-vdW-DF2": -2.92, "r²SCAN+rVV10": -3.02, "optB88-vdW": -3.01, "RPBE": -1.97, "range": "1.05 eV, 38% of their mean size (0.10 eV without RPBE)", "signs": "agree"}, "formation_energy_eV": {"reaction": "Al(solid) + 3 HI(g) → AlI3* + 1.5 H2(g)", "rev-vdW-DF2": -5.64, "r²SCAN+rVV10": -5.86, "optB88-vdW": -5.97, "RPBE": -4.65, "range": "1.32 eV, 24% of their mean size (0.33 eV without RPBE)", "signs": "agree"}, "desorption": {"about": "Whole, by detailed balance with an ideal gas, assuming that every collision sticks with no barrier, on 15 sites a nm². It may react sooner. The adsorbate's atoms vibrate harmonically on a rigid slab, with imaginary modes and those under 50 cm⁻¹ raised to that, which understates the entropy of what is loosely bound.", "°C": [200, 300, 400], "rev-vdW-DF2_zero_point_change_on_adsorbing_eV": 0.01, "free_energy_of_adsorption_at_10_Pa_eV": {"rev-vdW-DF2": [-1.58, -1.31, -1.05], "r²SCAN+rVV10": [-1.67, -1.4, -1.14], "optB88-vdW": [-1.67, -1.4, -1.14], "RPBE": [-0.62, -0.35, -0.09]}, "log10_rate_constant_per_s": {"rev-vdW-DF2": [-13.2, -8.0, -4.3], "r²SCAN+rVV10": [-14.2, -8.8, -5.0], "optB88-vdW": [-14.2, -8.8, -5.0], "RPBE": [-3.0, 0.5, 2.9], "range": [11.2, 9.3, 7.9], "range_without_RPBE": [1.0, 0.8, 0.7]}}, "in_rev-vdW-DF2": {"bonded": "Al to 1 Al; I to 1 Al (×2)", "bonds_to_the_slab_Å": {"Al1–Al(s)": [2.52], "I2–Al(s)": [2.79], "I3–Al(s)": [2.79]}, "own_bonds_Å": {"Al1–I2": 2.74, "Al1–I3": 2.74, "Al1–I4": 2.53}, "bader_charge_e": -1.21, "bader_charges_e": {"Al1": 0.97, "I2": -0.73, "I3": -0.73, "I4": -0.72}, "work_function_eV": {"clean": 3.87, "with_it": 4.57}, "largest_move_of_a_slab_atom_Å": 0.26, "wavenumbers_cm-1": "19 20 24 36 58 60 80 85 96 215 241 368", "poses_and_their_eV_above_it_on_the_structures_mesh": [["Al to 1 Al; I to 1 Al (×2)", 0.0], ["Al to 1 Al; I to 1 Al (×2)", 0.12], ["Al to 1 Al; I to 1 Al (×2)", 0.21], ["Al to 1 Al; I to 1 Al (×2)", 0.32]], "structure_Å": "Al1 0.00 0.00 2.56; I2 0.96 -2.54 2.91; I3 -2.70 -0.35 2.91; I4 0.90 1.51 4.38; Al(s) 0.12 0.22 0.05; Al(s) 0.65 -2.78 0.14; Al(s) -2.77 -0.74 0.14"}, "doubts": ["Some of these results are doubtful; see the notes after them."], "notes_on_the_results": {"doubts": ["In DFT 1 of its 5 starts didn't stay whole, and the lowest of those became AlI2* + I*, so this minimum may be a high and short-lived one, whose energy is no guide to how strongly the face binds it."]}, "run_times": ["a search for a fragment's poses with the learned potential PET-MAD (94 atoms): 853 s on 16 vCPUs (AMD EPYC).", "relaxations with a learned potential, and not DFT (94 atoms): 18 s on one shared H100.", "rev-vdW-DF2 relaxation of a slab, 6 runs (90 to 94 atoms): 31 to 192 s each on 16 vCPUs (AMD EPYC, Intel Xeon).", "rev-vdW-DF2 single point on a slab, with a search for lower electronic states, 3 runs (90 to 94 atoms): 22 to 1,029 s each on 16 vCPUs (AMD EPYC, Intel Xeon).", "r²SCAN+rVV10 single point on a slab, with a search for lower electronic states, 2 runs (90 to 94 atoms): 195 to 209 s each on 16 vCPUs (Intel Xeon).", "optB88-vdW single point on a slab, with a search for lower electronic states, 2 runs (90 to 94 atoms): 54 to 123 s each on 16 vCPUs (AMD EPYC, Intel Xeon).", "RPBE single point on a slab, with a search for lower electronic states, 2 runs (90 to 94 atoms): 37 to 205 s each on 16 vCPUs (AMD EPYC, Intel Xeon).", "rev-vdW-DF2 force constants of an adsorbate by finite differences in the DFT code (94 atoms): 629 s on 16 vCPUs (Intel Xeon)."]}